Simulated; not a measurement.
{"formula": "Li2BaPa2O7", "space_group": "I4/mmm", "property": "relaxed structure and formation energy", "method": {"name": "r²SCAN", "program": "dft", "known_error": "On compounds of Pa to Cm in our tests, with or without rVV10, it missed over 50 measured formation enthalpies by 0.07 to 0.08 eV per atom and 147 volumes by 2.2% on average. Its competing phases and elements may have used any of our builds. Put on one zero, their energies agreed within 0.13 meV per atom in nine of ten, but about one magnetic run in fifty ended in another state."}, "notes": ["A learned potential took the relaxation's first steps, and DFT finished it. No distortion of lower symmetry was looked for, except any that an order of spins or orbitals brings, so the crystal may be unstable against one.", "The values with spin–orbit coupling rest on a further run, with no atom moved. All the others leave it out. With Pa to Cm we haven't tested the coupling's effect on the formation energy against measurement, and it can differ much between functionals and between programs.", "The hull is built from a list of measured and predicted phases of these elements, in the same method. Most of those were relaxed by a learned potential and then loosely by DFT, which in a few left the potential's cell as it was.", "In our tests the cohesive energies of Th to Cm missed by up to 1 eV per atom.", "A label such as O1 counts that element's sites, in the structure's order.", "The formation energy is relative to bcc Li, bcc Ba, tetragonal Pa and O₂ molecules.", "Our list of phases has no other structure of this formula, so none was compared.", "Few compounds of Pa have been made, so a missing competing phase is likelier than usual.", "Protactinium has no stable isotope, so this crystal is radioactive.", "Where empty 5f levels set the gap, that in r²SCAN can be far narrower than a hybrid functional's, and we haven't tested it against measurement.", "With spin–orbit coupling a gap in r²SCAN is usually too narrow, so it needn't be nearer the real one than the gap without."], "values": {"formation_energy_eV_per_atom": -3.315, "energy_above_hull_meV_per_atom": 56, "cohesive_energy_eV_per_atom": 6.47, "band_gap_eV": 3.5, "gap_is_direct": false, "least_direct_gap_eV": 3.52, "density_g_per_cm3": 6.7, "volume_Å3_per_atom": 14.99, "magnetic_order": "none", "formation_energy_with_spin_orbit_eV_per_atom": -3.333, "band_gap_with_spin_orbit_eV": 2.99, "least_direct_gap_with_spin_orbit_eV": 3.06, "dimensions_of_bonding": 3, "is_polar": false, "nearest_neighbours_Å": {"Pa–O": 2.06, "Li–O": 2.22, "Ba–O": 2.94}, "neighbours": {"Li": "6 O (4 at 2.22 and 2 at 2.77 Å)", "Ba": "12 O (8 at 2.94 and 4 at 3.07 Å) [BaO₁₂ cuboctahedron]", "Pa": "6 O (1 at 2.06, 4 at 2.19 and 1 at 2.24 Å) [PaO₆ octahedron, angles 83 to 97°]", "O1": "2 Pa at 2.24 Å (180° apart) and 4 Ba at 3.07 Å", "O2": "1 Pa at 2.06 Å and 4 Li at 2.22 Å", "O3": "2 Pa at 2.19 Å (167° apart), 1 Li at 2.77 Å and 2 Ba at 2.94 Å"}, "shortest_distances_of_other_pairs_Å": {"Li–Li": 3.07, "Li–Pa": 3.33, "Ba–Pa": 3.8}, "lowest_mixture_of_other_formulas": [{"formula": "Ba2Pa2O7", "space_group": "Imma", "share_of_atoms": 0.458, "formation_energy_eV_per_atom": -3.695, "structure_is_by_analogy": true}, {"formula": "Li3PaO4", "space_group": "I4/mmm", "share_of_atoms": 0.333, "formation_energy_eV_per_atom": -2.898, "structure_is_by_analogy": true}, {"formula": "LiPaO3", "space_group": "Cmcm", "share_of_atoms": 0.208, "formation_energy_eV_per_atom": -3.414, "structure_is_from": "our own calculations"}], "energy_above_that_mixture_meV_per_atom": 56}, "structure": {"cell": {"a": 4.348, "c": 19.028}, "sites": [["Li", "4d", 0, 0.5, 0.25], ["Ba", "2a", 0, 0, 0], ["Pa", "4e", 0, 0, 0.3824], ["O", "2b", 0, 0, 0.5], ["O", "4e", 0, 0, 0.2743], ["O", "8g", 0, 0.5, 0.1044]], "relaxed_in": "r²SCAN", "before_relaxation": {"source": "a calculated one from the Alexandria database", "space_group": "I4/mmm", "cell": {"a": 4.371, "c": 19.316}, "sites": [["Li", "4d", 0, 0.5, 0.25], ["Ba", "2a", 0, 0, 0], ["Pa", "4e", 0, 0, 0.3833], ["O", "2b", 0, 0, 0.5], ["O", "4e", 0, 0, 0.2761], ["O", "8g", 0, 0.5, 0.1041]]}}, "notes_on_the_results": {"notes": ["Through its 6 O, Li shares edges with 4 Li and 4 Pa, and corners with 4 Li (Li–O–Li 156°) and 4 Ba. Through its 12 O, Ba shares faces with 4 Ba and 8 Pa, and corners with 8 Li and 4 Ba. Through its 6 O, Pa shares faces with 4 Ba, edges with 4 Li, and corners with 5 Pa (Pa–O–Pa 167 to 180°).", "No moments survive from a start with parallel spins.", "The band gap is indirect, from the zone-boundary point k = (0, 0, 1) to the zone-boundary point k = (0.5, 0.5, 0). The least direct gap lies at the zone-boundary point k = (0, 0, 1). Here k is in the reciprocal axes of the conventional cell."]}, "run_times": {"relaxation_and_ground_state": ["The learned potential PET-MAD, first guess at the structure, which DFT may not use (12 atoms): 16 s on 4 vCPUs (AMD EPYC).", "r²SCAN single point, 3 runs (12 atoms): from 5 s (49 k-points) to 7 s (64 k-points, spin-polarised) on 4 vCPUs (AMD EPYC), summing to 18 s.", "r²SCAN relaxation (12 atoms, 64 k-points, 7 steps): 8 s on 4 vCPUs (AMD EPYC).", "r²SCAN single point with band energies, 2 runs (12 atoms, 64 k-points): 5 s (bands at 11 k-points) and 20 s (bands at 56 k-points) on 4 vCPUs.", "r²SCAN+SOC single point with band energies (12 atoms, 49 k-points, bands at 8 k-points): 11 s on 4 vCPUs (AMD EPYC).", "r²SCAN+SOC single point with band energies (12 atoms, 49 k-points, with a search for the band edges over many further k-points): 11 s on 16 vCPUs (Intel Xeon).", "Together these used 8.1 vCPU-minutes."]}}